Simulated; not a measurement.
{"formula": "Sc2Rh4InAl", "space_group": "P4/mmm", "property": "relaxed structure and formation energy", "method": {"name": "r²SCAN", "program": "dft", "known_error": "On alloys and other crystals with few anions or none in our tests, it missed measured formation enthalpies by 0.05 eV per atom and volumes by 1.5% on average. Its competing phases and elements may have used any of our builds. Put on one zero, their energies agreed within 0.13 meV per atom in nine of ten, but about one magnetic run in fifty ended in another state."}, "notes": ["A learned potential took the relaxation's first steps, and DFT finished it. No distortion of lower symmetry was looked for, except any that an order of spins or orbitals brings, so the crystal may be unstable against one.", "The hull is built from a list of measured and predicted phases of these elements, in the same method. Most of those were relaxed by a learned potential and then loosely by DFT, which in a few left the potential's cell as it was.", "In our tests the cohesive energies of 22 transition metals missed by 0.4 eV per atom on average, and a compound carries its elements' errors in proportion.", "The states at the Fermi level are averaged over about 0.1 eV.", "A label such as Sc1 counts that element's sites, in the structure's order.", "Our list of phases has no other structure of this formula, so none was compared."], "structure": {"cell": {"a": 4.437, "c": 6.322}, "sites": [["Sc", "1a", 0, 0, 0], ["Sc", "1d", 0.5, 0.5, 0.5], ["Rh", "4i", 0, 0.5, 0.2389], ["In", "1b", 0, 0, 0.5], ["Al", "1c", 0.5, 0.5, 0]], "relaxed_in": "r²SCAN", "before_relaxation": {"source": "a calculated one from the Open Quantum Materials Database", "space_group": "P4/mmm", "cell": {"a": 4.466, "c": 6.357}, "sites": [["Sc", "1a", 0, 0, 0], ["Sc", "1d", 0.5, 0.5, 0.5], ["Rh", "4i", 0, 0.5, 0.2379], ["In", "1b", 0, 0, 0.5], ["Al", "1c", 0.5, 0.5, 0]]}}, "values": {"formation_energy_eV_per_atom": -1.036, "energy_above_hull_meV_per_atom": 7, "cohesive_energy_eV_per_atom": 5.51, "band_gap_eV": 0.0, "states_at_fermi_level_per_eV_per_atom": 0.15, "unenhanced_sommerfeld_coefficient_mJ_per_K2_per_mol_of_atoms": 0.36, "density_g_per_cm3": 8.58, "volume_Å3_per_atom": 15.56, "magnetic_order": "none", "dimensions_of_bonding": 3, "is_polar": false, "nearest_neighbours_Å": {"Rh–Al": 2.68, "Sc–Rh": 2.68, "Rh–In": 2.77}, "neighbours": {"Sc1": "8 Rh at 2.68 Å, 4 Al at 3.14 Å and 2 In at 3.16 Å", "Sc2": "8 Rh at 2.77 Å, 4 In at 3.14 Å and 2 Al at 3.16 Å", "Rh": "4 Sc (2 at 2.68 and 2 at 2.77 Å), 2 Al at 2.68 Å, 2 In at 2.77 Å and 5 Rh (1 at 3.02 and 4 at 3.14 Å)", "In": "8 Rh at 2.77 Å and 6 Sc (4 at 3.14 and 2 at 3.16 Å)", "Al": "8 Rh at 2.68 Å and 6 Sc (4 at 3.14 and 2 at 3.16 Å)"}, "lowest_mixture_of_other_formulas": [{"formula": "ScRh2Al", "space_group": "Fm-3m", "share_of_atoms": 0.5, "formation_energy_eV_per_atom": -1.161, "structure_is_from": "the Materials Project"}, {"formula": "ScRh2In", "space_group": "Fm-3m", "share_of_atoms": 0.5, "formation_energy_eV_per_atom": -0.926, "structure_is_from": "the Materials Project"}], "energy_above_that_mixture_meV_per_atom": 7}, "notes_on_the_results": {"notes": ["The formation energy is relative to hcp Sc (ferromagnetic in r²SCAN, unlike the real metal; the moments lower that metal by about 40 meV per Sc atom), fcc Rh, tetragonal In and fcc Al.", "No lower state came from starting with parallel spins.", "Its electrons could fill whole bands, but these overlap the next by at least 0.76 eV."]}, "run_times": {"relaxation_and_ground_state": ["The learned potential PET-MAD, first guess at the structure, which DFT may not use (8 atoms): 11 s on 4 vCPUs (AMD EPYC).", "r²SCAN single point, 5 runs (8 atoms): from 5 s (256 k-points, light settings) to 15 s (720 k-points) on 4 vCPUs (AMD EPYC), summing to 52 s.", "r²SCAN relaxation (8 atoms, 294 k-points, 5 steps): 16 s on 4 vCPUs (AMD EPYC).", "r²SCAN single point with band energies, 3 runs (8 atoms, 392 k-points): from 10 s (bands at 13 k-points) to 19 s (bands at 186 k-points) on 4 vCPUs (AMD EPYC), summing to 40 s.", "r²SCAN single point with band energies (8 atoms, 392 k-points, bands at 532 k-points): 10 s on 16 vCPUs (AMD EPYC).", "Together these used 11 vCPU-minutes."]}}